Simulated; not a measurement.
{"series": "GaN with 2n Mg on cation sites and n Ta on cation sites, in a cell of 48 formula units, stress-free", "what_changes": "the number n", "about": "These values are gathered from the members' own records, and the series may have further members that aren't given here. A pair of members is compared in the methods that have both. The methods disagree on it if two put it in opposite orders, each by more than any stated margin, and it's otherwise too close to tell if one is within that margin. Signs are counted likewise. A percentage is null where the mean size is within the margin. Agreement between methods doesn't show that they're right.", "quantities": [{"quantity": "the rock salt phase's energy over the wurtzite phase's, in meV per formula unit", "methods_and_checks": ["DFT, from structures that the learned potential PET-MAD proposed. Each semilocal functional has its own relaxations, and any other method is a single point on those of r²SCAN+rVV10. Rock salt's cations are always quasi-random. The nearest checks against measurements follow, for r²SCAN+rVV10. The dopant's share past which rock salt is lower than wurtzite, against where it first appears in films: 33% off on 4 values (mark 25%). This missed our marks. It's 49% against 35 to 40% in AlScN, 37% against 58% in ZnMgO, and 19% against 30% in AlCrN."], "members": [{"member": "n = 0 (Ga48N48)", "r²SCAN+rVV10": 891.3, "r²SCAN": 947.1, "PBEsol": 860.5, "LDA": 880.6, "HSE06": 955.1, "RPA@r²SCAN": 882.7}, {"member": "n = 1 (Ga45Mg2TaN48)", "r²SCAN+rVV10": 791.2, "r²SCAN": 846.6, "PBEsol": 760.3, "LDA": 775.9, "HSE06": 853.1}, {"member": "n = 2 (Ga42Mg4Ta2N48)", "r²SCAN+rVV10": 712.8, "r²SCAN": 767.7, "PBEsol": 681.6, "LDA": 693.3, "HSE06": 772.9}, {"member": "n = 4 (Ga36Mg8Ta4N48)", "r²SCAN+rVV10": 540.6, "r²SCAN": 594.8, "PBEsol": 510.6, "LDA": 514.1, "HSE06": 596.6}, {"member": "n = 6 (Ga30Mg12Ta6N48)", "r²SCAN+rVV10": 372.5, "r²SCAN": 426.5, "PBEsol": 346.2, "LDA": 341.2, "HSE06": 424.0}, {"member": "n = 8 (Ga24Mg16Ta8N48)", "r²SCAN+rVV10": 204.6, "r²SCAN": 258.0, "PBEsol": 182.2, "LDA": 169.4, "HSE06": 252.3}], "agreement": {"margin": 2.0, "all methods": {"on_each_member's_sign": {"agree": 6, "disagree": 0}, "on_each_pair's_order": {"agree": 15, "disagree": 0}}, "r²SCAN against r²SCAN+rVV10": {"on_each_member's_sign": {"agree": 6, "disagree": 0}, "on_each_pair's_order": {"agree": 15, "disagree": 0}, "mean_difference": 54.6, "mean_absolute_difference_as_percent_of_the_mean_size": 9.3, "mean_absolute_difference_in_changes_between_members_as_percent_of_their_mean_size": 0.3}, "PBEsol against r²SCAN+rVV10": {"on_each_member's_sign": {"agree": 6, "disagree": 0}, "on_each_pair's_order": {"agree": 15, "disagree": 0}, "mean_difference": -28.6, "mean_absolute_difference_as_percent_of_the_mean_size": 4.9, "mean_absolute_difference_in_changes_between_members_as_percent_of_their_mean_size": 1.2}, "LDA against r²SCAN+rVV10": {"on_each_member's_sign": {"agree": 6, "disagree": 0}, "on_each_pair's_order": {"agree": 15, "disagree": 0}, "mean_difference": -23.1, "mean_absolute_difference_as_percent_of_the_mean_size": 3.9, "mean_absolute_difference_in_changes_between_members_as_percent_of_their_mean_size": 3.7}, "HSE06 against r²SCAN+rVV10": {"on_each_member's_sign": {"agree": 6, "disagree": 0}, "on_each_pair's_order": {"agree": 15, "disagree": 0}, "mean_difference": 56.8, "mean_absolute_difference_as_percent_of_the_mean_size": 9.7, "mean_absolute_difference_in_changes_between_members_as_percent_of_their_mean_size": 2.4}}}, {"quantity": "the wurtzite phase's gap, in eV", "methods_and_checks": ["DFT, from structures that the learned potential PET-MAD proposed. Each semilocal functional has its own relaxations, and any other method is a single point on those of r²SCAN+rVV10. The gap counts a defect's level. The nearest checks against measurements follow. The HSE06 gap, against AlScN, AlBN, AlYN and ZnMgO films: 12% off on 13 values (mark 10%); the changes are 39% off; 7 of 8 go the right way. This missed our marks."], "members": [{"member": "n = 0 (Ga48N48)", "r²SCAN+rVV10": 2.37, "r²SCAN": 2.36, "PBEsol": 1.89, "LDA": 2.13, "HSE06": 3.26, "G₀W₀@r²SCAN": 3.6}, {"member": "n = 1 (Ga45Mg2TaN48)", "r²SCAN+rVV10": 2.31, "r²SCAN": 2.31, "PBEsol": 1.83, "LDA": 2.06, "HSE06": 3.19}, {"member": "n = 2 (Ga42Mg4Ta2N48)", "r²SCAN+rVV10": 2.3, "r²SCAN": 2.29, "PBEsol": 1.82, "LDA": 2.03, "HSE06": 3.17}, {"member": "n = 4 (Ga36Mg8Ta4N48)", "r²SCAN+rVV10": 2.19, "r²SCAN": 2.19, "PBEsol": 1.71, "LDA": 1.83, "HSE06": 3.03}, {"member": "n = 6 (Ga30Mg12Ta6N48)", "r²SCAN+rVV10": 1.95, "r²SCAN": 1.96, "PBEsol": 1.5, "LDA": 1.59, "HSE06": 2.8}, {"member": "n = 8 (Ga24Mg16Ta8N48)", "r²SCAN+rVV10": 1.86, "r²SCAN": 1.87, "PBEsol": 1.43, "LDA": 1.51, "HSE06": 2.66}], "agreement": {"margin": 0.03, "all methods": {"on_each_member's_sign": {"agree": 6, "disagree": 0}, "on_each_pair's_order": {"agree": 14, "disagree": 0, "too_close_to_tell": 1}}, "r²SCAN against r²SCAN+rVV10": {"on_each_member's_sign": {"agree": 6, "disagree": 0}, "on_each_pair's_order": {"agree": 14, "disagree": 0, "too_close_to_tell": 1}, "mean_difference": 0.0, "mean_absolute_difference_as_percent_of_the_mean_size": 0.3, "mean_absolute_difference_in_changes_between_members_as_percent_of_their_mean_size": 4.3}, "PBEsol against r²SCAN+rVV10": {"on_each_member's_sign": {"agree": 6, "disagree": 0}, "on_each_pair's_order": {"agree": 14, "disagree": 0, "too_close_to_tell": 1}, "mean_difference": -0.467, "mean_absolute_difference_as_percent_of_the_mean_size": 21.6, "mean_absolute_difference_in_changes_between_members_as_percent_of_their_mean_size": 9.1}, "LDA against r²SCAN+rVV10": {"on_each_member's_sign": {"agree": 6, "disagree": 0}, "on_each_pair's_order": {"agree": 14, "disagree": 0, "too_close_to_tell": 1}, "mean_difference": -0.305, "mean_absolute_difference_as_percent_of_the_mean_size": 14.1, "mean_absolute_difference_in_changes_between_members_as_percent_of_their_mean_size": 27.0}, "HSE06 against r²SCAN+rVV10": {"on_each_member's_sign": {"agree": 6, "disagree": 0}, "on_each_pair's_order": {"agree": 14, "disagree": 0, "too_close_to_tell": 1}, "mean_difference": 0.855, "mean_absolute_difference_as_percent_of_the_mean_size": 39.5, "mean_absolute_difference_in_changes_between_members_as_percent_of_their_mean_size": 15.8}}}, {"quantity": "the barrier to uniform reversal by the layered hexagonal structure, in meV per formula unit", "methods_and_checks": ["DFT, from structures that the learned potential PET-MAD proposed. Each semilocal functional has its own relaxations, and any other method is a single point on those of r²SCAN+rVV10. A barrier is its top over the starting state, so it leaves out the larger climb from any lower structure on the way. Barriers have no measured values. The nearest checks against measurements follow, for r²SCAN+rVV10. The steepest slope of a uniform reversal's energy against its polarisation, in stress-free cells, against alloy films' coercive fields: 4.0 times as large on 9 values (mark 50%). This missed our marks. In clamped AlScN it's 6 times. Films switch by nuclei and moving walls. That slope's relative changes, against those of coercive fields: the changes are 39% off; 12 of 14 go the right way. This met our marks."], "members": [{"member": "n = 0 (Ga48N48)", "r²SCAN+rVV10": 490.2, "r²SCAN": 495.4, "PBEsol": 468.1, "LDA": 487.0, "HSE06": 489.7, "RPA@r²SCAN": 488.3}, {"member": "n = 1 (Ga45Mg2TaN48)", "r²SCAN+rVV10": 432.3, "r²SCAN": 438.8, "PBEsol": 411.5, "LDA": 427.0, "HSE06": 433.5}, {"member": "n = 2 (Ga42Mg4Ta2N48)", "r²SCAN+rVV10": 391.1, "r²SCAN": 398.5, "PBEsol": 371.0, "LDA": 384.1, "HSE06": 393.5}, {"member": "n = 4 (Ga36Mg8Ta4N48)", "r²SCAN+rVV10": 318.7, "r²SCAN": 329.5, "PBEsol": 300.5, "LDA": 306.8, "HSE06": 326.1}, {"member": "n = 6 (Ga30Mg12Ta6N48)", "r²SCAN+rVV10": 209.9, "r²SCAN": 222.2, "PBEsol": 195.4, "LDA": 195.3, "HSE06": 218.2}, {"member": "n = 8 (Ga24Mg16Ta8N48)", "r²SCAN+rVV10": 111.1, "r²SCAN": 124.6, "PBEsol": 99.3, "LDA": 93.9, "HSE06": 120.1}], "agreement": {"margin": 2.0, "all methods": {"on_each_member's_sign": {"agree": 6, "disagree": 0}, "on_each_pair's_order": {"agree": 15, "disagree": 0}}, "r²SCAN against r²SCAN+rVV10": {"on_each_member's_sign": {"agree": 6, "disagree": 0}, "on_each_pair's_order": {"agree": 15, "disagree": 0}, "mean_difference": 9.28, "mean_absolute_difference_as_percent_of_the_mean_size": 2.9, "mean_absolute_difference_in_changes_between_members_as_percent_of_their_mean_size": 2.4}, "PBEsol against r²SCAN+rVV10": {"on_each_member's_sign": {"agree": 6, "disagree": 0}, "on_each_pair's_order": {"agree": 15, "disagree": 0}, "mean_difference": -17.9, "mean_absolute_difference_as_percent_of_the_mean_size": 5.5, "mean_absolute_difference_in_changes_between_members_as_percent_of_their_mean_size": 2.7}, "LDA against r²SCAN+rVV10": {"on_each_member's_sign": {"agree": 6, "disagree": 0}, "on_each_pair's_order": {"agree": 15, "disagree": 0}, "mean_difference": -9.87, "mean_absolute_difference_as_percent_of_the_mean_size": 3.0, "mean_absolute_difference_in_changes_between_members_as_percent_of_their_mean_size": 3.9}, "HSE06 against r²SCAN+rVV10": {"on_each_member's_sign": {"agree": 6, "disagree": 0}, "on_each_pair's_order": {"agree": 15, "disagree": 0}, "mean_difference": 4.63, "mean_absolute_difference_as_percent_of_the_mean_size": 1.5, "mean_absolute_difference_in_changes_between_members_as_percent_of_their_mean_size": 2.8}}}, {"quantity": "the barrier on the lowest free path found, in meV per formula unit", "methods_and_checks": ["DFT, from structures that the learned potential PET-MAD proposed. Each semilocal functional has its own relaxations, and any other method is a single point on those of r²SCAN+rVV10. A barrier is its top over the starting state, so it leaves out the larger climb from any lower structure on the way. On a free path the rows of atoms needn't reverse in step, so its barrier depends on the cell's size. The main method is r²SCAN+rVV10. The other methods have only the saddle that is highest in the main one. Barriers have no measured values. The nearest checks against measurements follow, for r²SCAN+rVV10. The steepest slope of a uniform reversal's energy against its polarisation, in stress-free cells, against alloy films' coercive fields: 4.0 times as large on 9 values (mark 50%). This missed our marks. In clamped AlScN it's 6 times. Films switch by nuclei and moving walls. That slope's relative changes, against those of coercive fields: the changes are 39% off; 12 of 14 go the right way. This met our marks."], "members": [{"member": "n = 0 (Ga48N48)", "r²SCAN+rVV10": 126.2, "r²SCAN": 120.0, "PBEsol": 118.5, "LDA": 126.6, "HSE06": 116.4}, {"member": "n = 1 (Ga45Mg2TaN48)", "r²SCAN+rVV10": 114.6, "r²SCAN": 108.4, "PBEsol": 107.3, "LDA": 115.1, "HSE06": 104.9}, {"member": "n = 2 (Ga42Mg4Ta2N48)", "r²SCAN+rVV10": 111.0, "r²SCAN": 105.2, "PBEsol": 104.2, "LDA": 111.3, "HSE06": 102.0}, {"member": "n = 4 (Ga36Mg8Ta4N48)", "r²SCAN+rVV10": 105.1, "r²SCAN": 100.1, "PBEsol": 98.9, "LDA": 104.6, "HSE06": 97.2}, {"member": "n = 6 (Ga30Mg12Ta6N48)", "r²SCAN+rVV10": 79.1, "r²SCAN": 74.5, "PBEsol": 73.9, "LDA": 78.8, "HSE06": 71.1}, {"member": "n = 8 (Ga24Mg16Ta8N48)", "r²SCAN+rVV10": 49.9, "r²SCAN": 46.7, "PBEsol": 45.8, "LDA": 48.9, "HSE06": 44.5}], "agreement": {"margin": 2.0, "all methods": {"on_each_member's_sign": {"agree": 6, "disagree": 0}, "on_each_pair's_order": {"agree": 15, "disagree": 0}}, "r²SCAN against r²SCAN+rVV10": {"on_each_member's_sign": {"agree": 6, "disagree": 0}, "on_each_pair's_order": {"agree": 15, "disagree": 0}, "mean_difference": -5.17, "mean_absolute_difference_as_percent_of_the_mean_size": 5.3, "mean_absolute_difference_in_changes_between_members_as_percent_of_their_mean_size": 4.2}, "PBEsol against r²SCAN+rVV10": {"on_each_member's_sign": {"agree": 6, "disagree": 0}, "on_each_pair's_order": {"agree": 15, "disagree": 0}, "mean_difference": -6.22, "mean_absolute_difference_as_percent_of_the_mean_size": 6.4, "mean_absolute_difference_in_changes_between_members_as_percent_of_their_mean_size": 5.0}, "LDA against r²SCAN+rVV10": {"on_each_member's_sign": {"agree": 6, "disagree": 0}, "on_each_pair's_order": {"agree": 15, "disagree": 0}, "mean_difference": -0.1, "mean_absolute_difference_as_percent_of_the_mean_size": 0.5, "mean_absolute_difference_in_changes_between_members_as_percent_of_their_mean_size": 2.2}, "HSE06 against r²SCAN+rVV10": {"on_each_member's_sign": {"agree": 6, "disagree": 0}, "on_each_pair's_order": {"agree": 15, "disagree": 0}, "mean_difference": -8.3, "mean_absolute_difference_as_percent_of_the_mean_size": 8.5, "mean_absolute_difference_in_changes_between_members_as_percent_of_their_mean_size": 5.8}}}, {"quantity": "the polarisation that reverses by the layered hexagonal structure, in μC/cm²", "methods_and_checks": ["DFT, from structures that the learned potential PET-MAD proposed. Each semilocal functional has its own relaxations, and any other method is a single point on those of r²SCAN+rVV10. The nearest checks against measurements follow, for r²SCAN+rVV10. The polarisation, against the remanent one of AlScN, AlBN, AlYN, AlGdN, GaScN and ZnMgO films: 7% off on 15 values (mark 10%); the changes are 37% off; 6 of 6 go the right way. This met our marks."], "members": [{"member": "n = 0 (Ga48N48)", "r²SCAN+rVV10": 134.2, "r²SCAN": 133.5, "PBEsol": 133.7, "LDA": 136.6}, {"member": "n = 1 (Ga45Mg2TaN48)", "r²SCAN+rVV10": 132.5, "r²SCAN": 131.9, "PBEsol": 132.1, "LDA": 134.8}, {"member": "n = 2 (Ga42Mg4Ta2N48)", "r²SCAN+rVV10": 130.8, "r²SCAN": 130.2, "PBEsol": 130.4, "LDA": 133.1}, {"member": "n = 4 (Ga36Mg8Ta4N48)", "r²SCAN+rVV10": 129.0, "r²SCAN": 128.5, "PBEsol": 128.6, "LDA": 131.1}, {"member": "n = 6 (Ga30Mg12Ta6N48)", "r²SCAN+rVV10": 125.5, "r²SCAN": 125.1, "PBEsol": 125.1, "LDA": 127.3}, {"member": "n = 8 (Ga24Mg16Ta8N48)", "r²SCAN+rVV10": 117.9, "r²SCAN": 117.8, "PBEsol": 117.5, "LDA": 119.2}], "agreement": {"margin": 0.3, "all methods": {"on_each_member's_sign": {"agree": 6, "disagree": 0}, "on_each_pair's_order": {"agree": 15, "disagree": 0}}, "r²SCAN against r²SCAN+rVV10": {"on_each_member's_sign": {"agree": 6, "disagree": 0}, "on_each_pair's_order": {"agree": 15, "disagree": 0}, "mean_difference": -0.483, "mean_absolute_difference_as_percent_of_the_mean_size": 0.4, "mean_absolute_difference_in_changes_between_members_as_percent_of_their_mean_size": 3.5}, "PBEsol against r²SCAN+rVV10": {"on_each_member's_sign": {"agree": 6, "disagree": 0}, "on_each_pair's_order": {"agree": 15, "disagree": 0}, "mean_difference": -0.417, "mean_absolute_difference_as_percent_of_the_mean_size": 0.3, "mean_absolute_difference_in_changes_between_members_as_percent_of_their_mean_size": 0.5}, "LDA against r²SCAN+rVV10": {"on_each_member's_sign": {"agree": 6, "disagree": 0}, "on_each_pair's_order": {"agree": 15, "disagree": 0}, "mean_difference": 2.03, "mean_absolute_difference_as_percent_of_the_mean_size": 1.6, "mean_absolute_difference_in_changes_between_members_as_percent_of_their_mean_size": 6.9}}}]}